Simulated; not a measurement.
{"material": "Ti₂AlN on Si(111)", "family": "metallic compounds on silicon and germanium", "design": {"semiconductor": "Si", "face": "(111)", "contact": "Ti2AlN"}, "name": "Ti₂AlN on Si(111)", "semiconductor": "Si", "semiconductor_face": "(111)", "contact": "Ti2AlN", "contact_structure": "MAX phase", "contact_space_group": "P6_3/mmc", "spin": "none, so any magnetic order is left out", "terminating_element": null, "segregated_element": null, "method": "Periodic cells of alternating semiconductor and contact, each with two interfaces and its own orientation of the contact, which takes the strain. The learned potential PET-MAD chose each cell's endings and arrangement. Our DFT code then relaxed all but the semiconductor's middle in r²SCAN (PAW, 480 eV). A barrier joins r²SCAN's Fermi level to the bulk's HSE06 band edges through the electrostatic potential in that middle, with spin–orbit coupling in the valence edge. It and the interface energy are means of the cell's two interfaces. The interface energy is against the bulk semiconductor and the strained contact, whose strain energy is the learned potential's, at the chemical potentials given, which are in the middle of any range that is left free, and against the pure element for any added atoms. That with no reservoir has each cell at the potentials that favour it least, of those that the two crystals allow. A relaxation has settled once its forces are under 0.12 eV/Å and the next step promises under 0.03 eV, or once they are under 0.35 eV/Å and two steps have gained under 0.03 eV.", "check_against_measurements": {"summary": "This method failed its comparison with measurements on such contacts. Against published barriers of 12 compound contacts on Si and Ge, half of them sputtered nitrides and most with one reading, it was 0.30 eV off (root mean square). The difference between two contacts was 0.36 eV off, which is worse than the 0.26 eV of predicting none, and had the right sign in only 7 of 18 pairs that differ by 0.2 eV or more. Three of the nitrides, including the worst miss, had an amorphous layer at the interface, which the calculation lacks, but it fails without them too. SiGe and interface energies are unchecked. So these values are this method's, and aren't known to be a real contact's.", "properties": {}}, "notes": ["every interface is clean and at 0 K; the search lets the outer 3 to 4 Å of each crystal mix, which for a reactive metal can take up most or all of the contact, as that may be only 11 Å thick", "the search is short and can miss the lowest arrangement, and the barriers have no image lowering or band bending", "the k-mesh is shifted to leave out the zone's centre, so states at a band's very edge aren't sampled; a negative barrier means that the Fermi level lies in the band, and its size is rough", "VASP supplied the band edges' small steps from the k-mesh to the true extrema, and the spin–orbit shift"], "caution": "Some of these results are doubtful; see the notes after them.", "electron_barrier_eV": 0.35, "hole_barrier_eV": 0.77, "hse06_band_gap_eV": 1.12, "interface_energy_J_per_m2": -0.76, "interface_energy_with_no_reservoir_J_per_m2": 1.61, "values_are": "means over the cells", "cells_without_a_result": 0, "barrier_standard_error_eV": 0.1, "barrier_standard_error_is": "from the 0.14 eV by which such a contact's cells usually scatter", "chemical_potentials_against_the_elements_eV": {"Si": 0.0, "Ti": -0.86, "Al": -1.73, "N": -1.73}, "cells": [{"contact_face": "(0001)", "contact_strains_percent": [-2.3, -2.3], "area_angstrom2": 51.3, "formula": "Al21N28Si60Ti58", "electron_barrier_eV": 0.4, "hole_barrier_eV": 0.72, "interface_energy_J_per_m2": -0.83, "depth_of_the_deepest_atom_whose_bonding_differs_from_the_bulks_angstrom": 3.9, "k_mesh": [4, 4, 1], "largest_force_eV_per_angstrom": 0.078, "relaxation_settled": true, "thickest_mixed_layer_angstrom": 0.5, "contact_atoms": 107, "contact_atoms_over_3.6_angstrom_from_the_semiconductors": 85, "structure_from_the_learned_potential": {"lattice_angstrom": [[7.693, 0.0, 0.0], [-3.846, 6.662, 0.0], [-3.309, 0.632, 48.194]], "species": ["Ti", "Ti", "Ti", "Ti", "Ti", "Ti", "Ti", "N", "N", "N", "N", "N", "N", "N", "Ti", "Ti", "Ti", "Ti", "Ti", "Ti", "Ti", "Si", "Si", "Si", "Si", "Si", "Si", "Ti", "Si", "Si", "Si", "Si", "Si", "Si", "Si", "Si", "Si", "Si", "Si", "Si", "Si", "Si", "Si", "Si", "Si", "Si", "Si", "Si", "Si", "Si", "Si", "Si", "Si", "Si", "Si", "Si", "Si", "Si", "Si", "Si", "Si", "Si", "Si", "Si", "Si", "Si", "Si", "Si", "Si", "Si", "Si", "Si", "Si", "Si", "Si", "Si", "Ti", "Si", "Si", "Si", "Si", "Si", "Si", "Ti", "Ti", "Ti", "Ti", "Ti", "Ti", "Ti", "N", "N", "N", "N", "N", "N", "N", "Ti", "Ti", "Ti", "Ti", "Ti", "Ti", "Ti", "Al", "Al", "Al", "Al", "Al", "Al", "Al", "Ti", "Ti", "Ti", "Ti", "Ti", "Ti", "Ti", "N", "N", "N", "N", "N", "N", "N", "Ti", "Ti", "Ti", "Ti", "Ti", "Ti", "Ti", "Al", "Al", "Al", "Al", "Al", "Al", "Al", "Ti", "Ti", "Ti", "Ti", "Ti", "Ti", "Ti", "N", "N", "N", "N", "N", "N", "N", "Ti", "Ti", "Ti", "Ti", "Ti", "Ti", "Ti", "Al", "Al", "Al", "Al", "Al", "Al", "Al"], "cartesian_positions_angstrom": [[3.85, 4.44, -14.982], [6.056, 2.537, -14.971], [3.298, 1.579, -14.974], [1.648, 6.349, -14.973], [-1.088, 5.393, -14.973], [1.098, 3.481, -14.971], [0.548, 0.64, -14.971], [-2.176, 4.134, -13.795], [2.748, 3.155, -13.795], [3.284, 6.042, -13.794], [2.2, 0.313, -13.779], [4.943, 1.274, -13.779], [0.558, 5.08, -13.777], [0.003, 2.222, -13.758], [2.211, 4.739, -12.616], [4.415, 2.877, -12.616], [-2.768, 5.717, -12.616], [0.002, 6.665, -12.558], [-0.508, 3.823, -12.54], [6.565, 0.982, -12.541], [1.645, 1.866, -12.539], [1.805, 6.195, -10.535], [-1.305, 5.343, -10.536], [3.363, 1.796, -10.536], [1.336, 3.429, -10.526], [0.381, 0.472, -10.528], [5.989, 2.772, -10.526], [3.854, 4.443, -10.024], [3.854, 0.003, -8.657], [1.836, 3.34, -8.221], [0.059, 0.084, -8.222], [5.821, 3.248, -8.22], [3.853, 4.445, -7.477], [5.712, 1.032, -7.453], [2.03, 1.099, -7.454], [-0.032, 4.539, -7.454], [1.923, 1.11, -5.104], [0.0, 4.442, -5.104], [5.77, 1.11, -5.104], [3.846, 4.442, -5.104], [3.846, 2.221, -4.318], [1.923, 5.552, -4.318], [0.0, 2.221, -4.318], [-1.923, 5.552, -4.318], [3.846, 2.221, -1.963], [1.923, 5.552, -1.963], [0.0, 2.221, -1.963], [-1.923, 5.552, -1.963], [-1.923, 3.331, -1.178], [-3.846, 6.662, -1.178], [1.923, 3.331, -1.178], [0.0, 6.662, -1.178], [-1.923, 3.331, 1.178], [-3.846, 6.662, 1.178], [1.923, 3.331, 1.178], [0.0, 6.662, 1.178], [0.0, 4.442, 1.963], [1.923, 1.11, 1.963], [3.846, 4.442, 1.963], [5.77, 1.11, 1.963], [0.0, 4.442, 4.318], [1.923, 1.11, 4.318], [3.846, 4.442, 4.318], [5.77, 1.11, 4.318], [1.923, 5.552, 5.104], [3.846, 2.221, 5.104], [-1.923, 5.552, 5.104], [0.0, 2.221, 5.104], [3.881, 2.138, 7.454], [1.824, 5.556, 7.455], [-1.88, 5.628, 7.456], [-0.008, 2.22, 7.481], [2.013, 3.319, 8.234], [3.781, 6.58, 8.238], [-1.97, 3.419, 8.237], [3.839, 0.0, 8.581], [-0.002, 2.211, 10.031], [2.525, 3.122, 10.535], [-2.047, 3.959, 10.537], [3.353, 6.238, 10.538], [2.146, 0.617, 10.541], [5.224, 1.156, 10.543], [0.309, 4.887, 10.545], [3.84, 4.44, 12.462], [-1.131, 5.428, 12.572], [1.626, 6.302, 12.572], [3.334, 1.59, 12.573], [1.083, 3.477, 12.624], [6.054, 2.533, 12.626], [0.539, 0.647, 12.626], [4.396, 2.864, 13.774], [2.198, 4.747, 13.776], [-2.765, 5.709, 13.776], [3.841, -0.001, 13.782], [-0.562, 3.822, 13.804], [6.578, 0.935, 13.805], [1.661, 1.9, 13.805], [2.754, 3.176, 14.973], [-2.213, 4.129, 14.974], [3.291, 6.013, 14.973], [0.542, 5.076, 14.983], [4.939, 1.264, 14.982], [2.196, 0.315, 14.983], [-0.005, 2.219, 14.99], [6.037, 2.537, 17.226], [1.097, 3.49, 17.226], [-1.105, 5.391, 17.225], [0.545, 0.629, 17.226], [3.842, 4.439, 17.224], [1.644, 6.341, 17.225], [3.294, 1.586, 17.225], [-2.205, 4.119, 19.478], [0.543, 5.071, 19.478], [2.191, 0.312, 19.477], [-0.007, 2.215, 19.476], [3.29, 6.022, 19.478], [4.939, 1.264, 19.477], [2.741, 3.167, 19.478], [-0.557, 3.804, 20.663], [2.19, 4.756, 20.663], [3.839, -0.002, 20.663], [1.641, 1.901, 20.663], [-2.755, 5.708, 20.663], [6.586, 0.949, 20.663], [4.389, 2.853, 20.663], [6.038, 2.536, 21.852], [1.092, 3.487, 21.853], [-1.105, 5.391, 21.853], [0.543, 0.632, 21.852], [3.84, 4.439, 21.853], [1.642, 6.343, 21.853], [3.29, 1.584, 21.853], [-2.204, 4.126, 24.099], [0.543, 5.078, 24.099], [2.191, 0.319, 24.099], [-0.006, 2.223, 24.099], [3.29, 6.03, 24.099], [4.939, 1.271, 24.099], [2.741, 3.174, 24.099], [6.037, 2.537, 26.35], [1.092, 3.489, 26.35], [-1.106, 5.392, 26.35], [0.542, 0.634, 26.35], [3.839, 4.441, 26.35], [1.641, 6.344, 26.35], [3.29, 1.585, 26.35], [-0.557, 3.807, 27.537], [2.191, 4.758, 27.537], [3.839, -0.0, 27.537], [1.641, 1.903, 27.536], [-2.754, 5.71, 27.536], [6.587, 0.951, 27.536], [4.389, 2.855, 27.536], [-2.205, 4.124, 28.724], [0.543, 5.075, 28.726], [2.191, 0.317, 28.725], [-0.007, 2.22, 28.725], [3.29, 6.027, 28.725], [4.939, 1.268, 28.724], [2.741, 3.172, 28.724], [6.037, 2.537, 30.973], [1.094, 3.488, 30.972], [-1.107, 5.392, 30.972], [0.543, 0.634, 30.97], [3.841, 4.44, 30.973], [1.643, 6.347, 30.972], [3.29, 1.587, 30.973]]}, "structure_relaxed_in_r2scan": {"lattice_angstrom": [[7.693, 0.0, 0.0], [-3.846, 6.662, 0.0], [-3.315, 0.624, 48.249]], "species": ["Ti", "Ti", "Ti", "Ti", "Ti", "Ti", "Ti", "N", "N", "N", "N", "N", "N", "N", "Ti", "Ti", "Ti", "Ti", "Ti", "Ti", "Ti", "Si", "Si", "Si", "Si", "Si", "Si", "Ti", "Si", "Si", "Si", "Si", "Si", "Si", "Si", "Si", "Si", "Si", "Si", "Si", "Si", "Si", "Si", "Si", "Si", "Si", "Si", "Si", "Si", "Si", "Si", "Si", "Si", "Si", "Si", "Si", "Si", "Si", "Si", "Si", "Si", "Si", "Si", "Si", "Si", "Si", "Si", "Si", "Si", "Si", "Si", "Si", "Si", "Si", "Si", "Si", "Ti", "Si", "Si", "Si", "Si", "Si", "Si", "Ti", "Ti", "Ti", "Ti", "Ti", "Ti", "Ti", "N", "N", "N", "N", "N", "N", "N", "Ti", "Ti", "Ti", "Ti", "Ti", "Ti", "Ti", "Al", "Al", "Al", "Al", "Al", "Al", "Al", "Ti", "Ti", "Ti", "Ti", "Ti", "Ti", "Ti", "N", "N", "N", "N", "N", "N", "N", "Ti", "Ti", "Ti", "Ti", "Ti", "Ti", "Ti", "Al", "Al", "Al", "Al", "Al", "Al", "Al", "Ti", "Ti", "Ti", "Ti", "Ti", "Ti", "Ti", "N", "N", "N", "N", "N", "N", "N", "Ti", "Ti", "Ti", "Ti", "Ti", "Ti", "Ti", "Al", "Al", "Al", "Al", "Al", "Al", "Al"], "cartesian_positions_angstrom": [[3.848, 4.455, -14.989], [6.061, 2.55, -14.961], [3.293, 1.595, -14.975], [1.652, 6.37, -14.965], [-1.086, 5.408, -14.962], [1.099, 3.493, -14.961], [0.555, 0.658, -14.963], [-2.18, 4.139, -13.795], [2.747, 3.168, -13.794], [3.293, 6.052, -13.795], [2.198, 0.323, -13.774], [4.946, 1.286, -13.782], [0.562, 5.083, -13.78], [0.006, 2.23, -13.742], [2.219, 4.763, -12.626], [4.407, 2.884, -12.63], [-2.752, 5.714, -12.624], [0.006, 6.67, -12.572], [-0.506, 3.833, -12.527], [6.563, 0.979, -12.532], [1.661, 1.872, -12.525], [1.774, 6.183, -10.526], [-1.309, 5.372, -10.518], [3.413, 1.778, -10.522], [1.402, 3.472, -10.558], [0.335, 0.394, -10.552], [5.946, 2.825, -10.543], [3.85, 4.46, -10.045], [3.844, -0.004, -8.61], [1.839, 3.324, -8.229], [0.024, 0.083, -8.227], [5.831, 3.263, -8.234], [3.851, 4.442, -7.47], [5.693, 1.058, -7.454], [2.006, 1.08, -7.457], [-0.018, 4.528, -7.452], [1.923, 1.11, -5.104], [0.0, 4.442, -5.104], [5.77, 1.11, -5.104], [3.846, 4.442, -5.104], [3.846, 2.221, -4.318], [1.923, 5.552, -4.318], [0.0, 2.221, -4.318], [-1.923, 5.552, -4.318], [3.846, 2.221, -1.963], [1.923, 5.552, -1.963], [0.0, 2.221, -1.963], [-1.923, 5.552, -1.963], [-1.923, 3.331, -1.178], [-3.846, 6.662, -1.178], [1.923, 3.331, -1.178], [0.0, 6.662, -1.178], [-1.923, 3.331, 1.178], [-3.846, 6.662, 1.178], [1.923, 3.331, 1.178], [0.0, 6.662, 1.178], [0.0, 4.442, 1.963], [1.923, 1.11, 1.963], [3.846, 4.442, 1.963], [5.77, 1.11, 1.963], [0.0, 4.442, 4.318], [1.923, 1.11, 4.318], [3.846, 4.442, 4.318], [5.77, 1.11, 4.318], [1.923, 5.552, 5.104], [3.846, 2.221, 5.104], [-1.923, 5.552, 5.104], [0.0, 2.221, 5.104], [3.854, 2.138, 7.446], [1.85, 5.573, 7.446], [-1.867, 5.586, 7.442], [-0.015, 2.224, 7.479], [2.0, 3.338, 8.239], [3.819, 6.583, 8.24], [-1.994, 3.383, 8.252], [3.833, -0.009, 8.492], [-0.016, 2.2, 10.076], [2.472, 3.118, 10.558], [-2.01, 3.927, 10.553], [3.399, 6.274, 10.558], [2.164, 0.543, 10.534], [5.137, 1.202, 10.53], [0.33, 4.911, 10.542], [3.845, 4.441, 12.454], [-1.132, 5.423, 12.578], [1.643, 6.323, 12.561], [3.324, 1.598, 12.558], [1.082, 3.486, 12.646], [6.056, 2.539, 12.636], [0.547, 0.651, 12.641], [4.397, 2.869, 13.775], [2.196, 4.756, 13.77], [-2.768, 5.714, 13.78], [3.842, 0.006, 13.775], [-0.564, 3.827, 13.808], [6.582, 0.946, 13.807], [1.651, 1.908, 13.811], [2.758, 3.189, 14.957], [-2.217, 4.145, 14.965], [3.281, 6.02, 14.972], [0.543, 5.088, 14.983], [4.935, 1.27, 14.978], [2.197, 0.324, 14.982], [-0.012, 2.23, 14.997], [6.033, 2.547, 17.229], [1.106, 3.502, 17.229], [-1.106, 5.393, 17.229], [0.539, 0.627, 17.229], [3.84, 4.444, 17.229], [1.641, 6.347, 17.231], [3.293, 1.594, 17.227], [-2.209, 4.133, 19.492], [0.537, 5.084, 19.491], [2.185, 0.327, 19.489], [-0.011, 2.23, 19.486], [3.287, 6.038, 19.491], [4.935, 1.279, 19.491], [2.735, 3.181, 19.49], [-0.552, 3.809, 20.677], [2.195, 4.761, 20.676], [3.844, 0.002, 20.676], [1.645, 1.906, 20.677], [-2.75, 5.712, 20.677], [6.591, 0.954, 20.677], [4.393, 2.857, 20.676], [6.051, 2.533, 21.864], [1.104, 3.484, 21.865], [-1.092, 5.388, 21.866], [0.556, 0.63, 21.863], [3.852, 4.436, 21.864], [1.654, 6.339, 21.864], [3.303, 1.58, 21.864], [-2.2, 4.128, 24.125], [0.546, 5.079, 24.126], [2.195, 0.321, 24.126], [-0.004, 2.224, 24.125], [3.295, 6.031, 24.125], [4.942, 1.272, 24.124], [2.745, 3.174, 24.125], [6.048, 2.531, 26.384], [1.104, 3.484, 26.387], [-1.094, 5.387, 26.388], [0.554, 0.628, 26.387], [3.852, 4.434, 26.386], [1.654, 6.339, 26.385], [3.303, 1.58, 26.385], [-0.554, 3.807, 27.574], [2.193, 4.76, 27.574], [3.842, -0.0, 27.574], [1.644, 1.904, 27.573], [-2.752, 5.711, 27.574], [6.589, 0.952, 27.574], [4.392, 2.856, 27.574], [-2.211, 4.132, 28.761], [0.535, 5.083, 28.763], [2.185, 0.325, 28.764], [-0.014, 2.228, 28.762], [3.284, 6.035, 28.762], [4.93, 1.276, 28.76], [2.732, 3.179, 28.761], [6.03, 2.536, 31.024], [1.088, 3.482, 31.023], [-1.113, 5.395, 31.024], [0.54, 0.634, 31.023], [3.837, 4.44, 31.026], [1.647, 6.354, 31.023], [3.29, 1.587, 31.027]]}}, {"contact_face": "(0001)", "contact_strains_percent": [-1.3, -1.3], "area_angstrom2": 89.7, "formula": "Al36N48Si107Ti99", "electron_barrier_eV": 0.29, "hole_barrier_eV": 0.83, "interface_energy_J_per_m2": -0.69, "rough_electron_barriers_at_the_semiconductors_upper_and_lower_faces_from_the_field_in_its_middle_eV": [0.43, 0.15], "depth_of_the_deepest_atom_whose_bonding_differs_from_the_bulks_angstrom": 4.0, "k_mesh": [4, 4, 1], "largest_force_eV_per_angstrom": 0.102, "relaxation_settled": true, "thickest_mixed_layer_angstrom": 0.8, "contact_atoms": 183, "contact_atoms_over_3.6_angstrom_from_the_semiconductors": 138, "structure_from_the_learned_potential": {"lattice_angstrom": [[-1.923, 9.993, 0.0], [-7.693, -6.662, 0.0], [3.204, 3.691, 48.45]], "species": ["Ti", "Ti", "Ti", "Ti", "Ti", "Ti", "Ti", "Ti", "Ti", "Ti", "Ti", "Ti", "N", "N", "N", "N", "N", "N", "N", "N", "N", "N", "N", "N", "Ti", "Ti", "Ti", "Ti", "Ti", "Ti", "Ti", "Ti", "Ti", "Ti", "Ti", "Ti", "Si", "Si", "Si", "Si", "Si", "Si", "Si", "Si", "Si", "Si", "Si", "Ti", "Ti", "Si", "Si", "Si", "Si", "Si", "Si", "Si", "Si", "Si", "Si", "Si", "Si", "Si", "Si", "Si", "Si", "Si", "Si", "Si", "Si", "Si", "Si", "Si", "Si", "Si", "Si", "Si", "Si", "Si", "Si", "Si", "Si", "Si", "Si", "Si", "Si", "Si", "Si", "Si", "Si", "Si", "Si", "Si", "Si", "Si", "Si", "Si", "Si", "Si", "Si", "Si", "Si", "Si", "Si", "Si", "Si", "Si", "Si", "Si", "Si", "Si", "Si", "Si", "Si", "Si", "Si", "Si", "Si", "Si", "Si", "Si", "Si", "Si", "Si", "Si", "Si", "Si", "Si", "Si", "Si", "Si", "Si", "Si", "Si", "Si", "Ti", "Si", "Si", "Si", "Si", "Si", "Si", "Si", "Si", "Si", "Si", "Si", "Ti", "Ti", "Ti", "Ti", "Ti", "Ti", "Ti", "Ti", "Ti", "Ti", "Ti", "Ti", "N", "N", "N", "N", "N", "N", "N", "N", "N", "N", "N", "N", "Ti", "Ti", "Ti", "Ti", "Ti", "Ti", "Ti", "Ti", "Ti", "Ti", "Ti", "Ti", "Al", "Al", "Al", "Al", "Al", "Al", "Al", "Al", "Al", "Al", "Al", "Al", "Ti", "Ti", "Ti", "Ti", "Ti", "Ti", "Ti", "Ti", "Ti", "Ti", "Ti", "Ti", "N", "N", "N", "N", "N", "N", "N", "N", "N", "N", "N", "N", "Ti", "Ti", "Ti", "Ti", "Ti", "Ti", "Ti", "Ti", "Ti", "Ti", "Ti", "Ti", "Al", "Al", "Al", "Al", "Al", "Al", "Al", "Al", "Al", "Al", "Al", "Al", "Ti", "Ti", "Ti", "Ti", "Ti", "Ti", "Ti", "Ti", "Ti", "Ti", "Ti", "Ti", "N", "N", "N", "N", "N", "N", "N", "N", "N", "N", "N", "N", "Ti", "Ti", "Ti", "Ti", "Ti", "Ti", "Ti", "Ti", "Ti", "Ti", "Ti", "Ti", "Al", "Al", "Al", "Al", "Al", "Al", "Al", "Al", "Al", "Al", "Al", "Al"], "cartesian_positions_angstrom": [[-5.315, -0.21, -15.258], [-7.218, 2.033, -15.251], [-6.283, -2.98, -15.235], [-2.429, 8.124, -15.232], [-7.248, -5.729, -15.232], [-8.195, -0.766, -15.222], [-3.365, -2.429, -15.226], [-4.354, 2.588, -15.224], [-2.423, 0.355, -15.225], [-6.256, 4.796, -15.213], [-3.366, 5.352, -15.201], [-1.461, 3.13, -15.196], [-8.508, 0.917, -14.083], [-0.85, -0.187, -14.076], [-3.697, -0.779, -14.072], [-4.653, -3.552, -14.066], [-3.664, 7.038, -14.055], [-6.597, -1.326, -14.056], [-5.641, 1.489, -14.06], [-7.532, 3.71, -14.057], [-2.747, 2.013, -14.04], [-7.584, -4.083, -14.03], [-4.662, 4.26, -14.024], [-1.758, 4.799, -14.007], [-8.836, 2.606, -13.012], [-4.068, 0.862, -12.944], [-4.982, -1.911, -12.94], [-6.903, 0.356, -12.896], [-3.055, 3.676, -12.872], [-5.98, -4.609, -12.881], [-4.904, 5.967, -12.829], [-2.052, 6.459, -12.816], [-2.09, -1.295, -12.756], [-7.853, -2.429, -12.734], [-5.928, 3.185, -12.739], [-1.172, 1.422, -12.722], [-7.71, 1.863, -10.963], [-3.986, 2.277, -10.928], [-5.391, -0.384, -10.936], [-6.344, 5.251, -10.883], [-6.15, -2.807, -10.767], [-3.335, 7.145, -10.735], [-1.671, 3.352, -10.714], [-2.259, 9.419, -10.67], [-2.886, 0.194, -10.662], [-7.445, -4.759, -10.673], [-7.876, -0.548, -10.646], [-3.933, 4.709, -10.179], [-3.828, -2.279, -10.069], [-6.022, 3.103, -10.065], [-3.776, 0.004, -8.358], [-0.03, 0.008, -8.349], [-5.774, -3.289, -8.347], [-3.814, 6.726, -8.32], [-1.888, 3.354, -8.309], [-7.752, -0.056, -8.305], [-5.777, 3.307, -7.853], [-5.766, 0.993, -7.476], [-1.91, 1.123, -7.476], [-7.749, 4.49, -7.467], [-3.841, -2.195, -7.461], [-1.907, 7.802, -7.464], [-3.795, 4.486, -7.457], [-7.68, -2.217, -7.439], [-7.693, -2.221, -5.104], [-1.923, 7.773, -5.104], [-5.77, 1.11, -5.104], [-7.693, 4.442, -5.104], [-1.923, 1.11, -5.104], [-3.846, 4.442, -5.104], [-3.846, -2.221, -5.104], [-5.77, -1.11, -4.318], [-7.693, 2.221, -4.318], [-3.846, 2.221, -4.318], [-5.77, 5.552, -4.318], [-7.693, -4.442, -4.318], [-1.923, 5.552, -4.318], [-1.923, -1.11, -4.318], [-5.77, -1.11, -1.963], [-7.693, 2.221, -1.963], [-3.846, 2.221, -1.963], [-5.77, 5.552, -1.963], [-7.693, -4.442, -1.963], [-1.923, 5.552, -1.963], [-1.923, -1.11, -1.963], [-3.846, 0.0, -1.178], [-5.77, 3.331, -1.178], [-1.923, 3.331, -1.178], [-3.846, 6.662, -1.178], [-5.77, -3.331, -1.178], [-7.693, 0.0, -1.178], [-1.923, 9.993, -1.178], [-3.846, 0.0, 1.178], [-5.77, 3.331, 1.178], [-1.923, 3.331, 1.178], [-3.846, 6.662, 1.178], [-5.77, -3.331, 1.178], [-7.693, 0.0, 1.178], [-1.923, 9.993, 1.178], [-1.923, 1.11, 1.963], [-3.846, 4.442, 1.963], [-7.693, -2.221, 1.963], [-1.923, 7.773, 1.963], [-3.846, -2.221, 1.963], [-5.77, 1.11, 1.963], [-7.693, 4.442, 1.963], [-1.923, 1.11, 4.318], [-3.846, 4.442, 4.318], [-7.693, -2.221, 4.318], [-1.923, 7.773, 4.318], [-3.846, -2.221, 4.318], [-5.77, 1.11, 4.318], [-7.693, 4.442, 4.318], [-7.693, -4.442, 5.104], [-1.923, 5.552, 5.104], [-5.77, -1.11, 5.104], [-7.693, 2.221, 5.104], [-1.923, -1.11, 5.104], [-3.846, 2.221, 5.104], [-5.77, 5.552, 5.104], [-1.967, 5.549, 7.422], [-3.814, 2.226, 7.442], [-7.729, -4.406, 7.451], [-5.736, -1.065, 7.456], [-5.825, 5.536, 7.473], [-1.93, -1.169, 7.472], [-7.704, 2.212, 7.528], [-5.817, -3.283, 8.198], [-0.073, 0.049, 8.27], [-1.944, 3.372, 8.278], [-3.789, 0.041, 8.277], [-3.887, 6.581, 8.286], [-7.722, -0.112, 8.285], [-5.69, 3.325, 8.308], [-7.532, 2.097, 10.08], [-5.888, -3.072, 10.523], [-0.625, 0.402, 10.532], [-7.895, -0.782, 10.566], [-3.253, 0.388, 10.57], [-2.004, 3.67, 10.619], [-3.862, 6.124, 10.627], [-5.791, 0.368, 10.65], [-5.266, 3.385, 10.662], [-3.733, -2.07, 10.704], [-7.707, 4.49, 10.803], [-2.059, 7.914, 10.827], [-1.789, 1.797, 12.56], [-3.719, 4.105, 12.573], [-5.67, -1.479, 12.593], [-5.629, 6.283, 12.655], [-4.684, 1.315, 12.659], [-7.605, 0.712, 12.688], [-8.53, -2.07, 12.709], [-2.736, -0.941, 12.739], [-9.389, 2.939, 12.758], [-6.583, -4.26, 12.789], [-6.606, 3.493, 12.827], [-2.759, 6.819, 12.888], [-3.372, 2.398, 13.81], [-4.348, -0.384, 13.839], [-8.215, -3.729, 13.874], [-1.441, 0.173, 13.883], [-5.304, -3.15, 13.892], [-7.23, -0.942, 13.894], [-5.298, 4.619, 13.899], [-2.418, 5.133, 13.909], [-6.267, 1.815, 13.912], [-4.372, 7.383, 13.928], [-8.182, 4.072, 14.003], [-9.15, 1.275, 14.006], [-2.112, 3.475, 15.04], [-3.06, 0.736, 15.04], [-5.931, 0.156, 15.052], [-4.954, 2.94, 15.058], [-6.914, -2.607, 15.064], [-4.041, -2.046, 15.067], [-7.89, -5.378, 15.08], [-4.031, 5.701, 15.097], [-8.818, -0.412, 15.105], [-6.889, 5.182, 15.106], [-3.077, 8.511, 15.112], [-7.856, 2.376, 15.123], [-7.535, 0.708, 17.324], [-6.592, -4.267, 17.321], [-9.478, 2.948, 17.328], [-2.744, 6.822, 17.329], [-3.701, 4.042, 17.313], [-8.514, -2.07, 17.316], [-1.792, 1.83, 17.31], [-2.755, -0.931, 17.316], [-5.625, 6.282, 17.324], [-6.568, 3.499, 17.324], [-4.657, 1.276, 17.305], [-5.631, -1.5, 17.312], [-8.833, -0.395, 19.56], [-7.873, -5.388, 19.561], [-3.066, 8.491, 19.559], [-4.026, 5.713, 19.561], [-4.985, 2.937, 19.561], [-2.103, 3.492, 19.562], [-3.065, 0.718, 19.561], [-4.027, -2.057, 19.561], [-6.91, 5.16, 19.56], [-7.87, 2.383, 19.558], [-5.947, 0.162, 19.561], [-6.91, -2.613, 19.561], [-9.154, 1.275, 20.734], [-8.193, -3.721, 20.737], [-1.462, 0.165, 20.736], [-4.347, 7.382, 20.736], [-5.308, 4.606, 20.736], [-2.423, 5.161, 20.736], [-3.384, 2.385, 20.738], [-4.346, -0.39, 20.737], [-5.308, -3.166, 20.736], [-8.193, 4.051, 20.735], [-6.269, 1.83, 20.736], [-7.23, -0.945, 20.736], [-7.551, 0.72, 21.914], [-6.589, -4.277, 21.915], [-9.474, 2.94, 21.914], [-2.743, 6.827, 21.914], [-3.704, 4.051, 21.916], [-8.512, -2.056, 21.915], [-1.781, 1.83, 21.916], [-2.742, -0.946, 21.915], [-5.628, 6.271, 21.915], [-6.589, 3.496, 21.914], [-4.666, 1.275, 21.916], [-5.627, -1.501, 21.916], [-8.832, -0.387, 24.152], [-7.87, -5.384, 24.152], [-3.062, 8.495, 24.152], [-4.024, 5.72, 24.152], [-4.986, 2.944, 24.152], [-2.101, 3.499, 24.152], [-3.062, 0.723, 24.152], [-4.024, -2.053, 24.152], [-6.909, 5.164, 24.152], [-7.871, 2.388, 24.152], [-5.948, 0.168, 24.152], [-6.909, -2.608, 24.152], [-7.55, 0.719, 26.392], [-6.588, -4.278, 26.393], [-9.473, 2.94, 26.392], [-2.742, 6.826, 26.393], [-3.703, 4.05, 26.393], [-8.511, -2.057, 26.393], [-1.78, 1.829, 26.394], [-2.742, -0.946, 26.393], [-5.626, 6.271, 26.393], [-6.588, 3.495, 26.393], [-4.665, 1.274, 26.393], [-5.627, -1.502, 26.393], [-9.153, 1.274, 27.569], [-8.191, -3.723, 27.57], [-1.46, 0.164, 27.57], [-4.345, 7.382, 27.57], [-5.306, 4.605, 27.57], [-2.421, 5.161, 27.57], [-3.383, 2.385, 27.57], [-4.345, -0.391, 27.569], [-5.307, -3.167, 27.57], [-8.191, 4.05, 27.569], [-6.268, 1.829, 27.569], [-7.23, -0.946, 27.569], [-8.831, -0.391, 28.746], [-7.87, -5.39, 28.747], [-3.062, 8.492, 28.746], [-4.024, 5.716, 28.747], [-4.986, 2.938, 28.746], [-2.101, 3.494, 28.748], [-3.063, 0.718, 28.747], [-4.025, -2.056, 28.746], [-6.909, 5.16, 28.746], [-7.87, 2.384, 28.746], [-5.948, 0.164, 28.746], [-6.909, -2.612, 28.746], [-7.548, 0.72, 30.99], [-6.59, -4.279, 30.983], [-9.463, 2.935, 30.987], [-2.736, 6.83, 30.981], [-3.708, 4.047, 30.978], [-8.514, -2.052, 30.981], [-1.78, 1.823, 30.981], [-2.742, -0.947, 30.984], [-5.629, 6.276, 30.977], [-6.589, 3.488, 30.986], [-4.673, 1.268, 30.988], [-5.632, -1.496, 30.988]]}, "structure_relaxed_in_r2scan": {"lattice_angstrom": [[-1.923, 9.993, 0.0], [-7.693, -6.662, 0.0], [3.396, 3.59, 48.367]], "species": ["Ti", "Ti", "Ti", "Ti", "Ti", "Ti", "Ti", "Ti", "Ti", "Ti", "Ti", "Ti", "N", "N", "N", "N", "N", "N", "N", "N", "N", "N", "N", "N", "Ti", "Ti", "Ti", "Ti", "Ti", "Ti", "Ti", "Ti", "Ti", "Ti", "Ti", "Ti", "Si", "Si", "Si", "Si", "Si", "Si", "Si", "Si", "Si", "Si", "Si", "Ti", "Ti", "Si", "Si", "Si", "Si", "Si", "Si", "Si", "Si", "Si", "Si", "Si", "Si", "Si", "Si", "Si", "Si", "Si", "Si", "Si", "Si", "Si", "Si", "Si", "Si", "Si", "Si", "Si", "Si", "Si", "Si", "Si", "Si", "Si", "Si", "Si", "Si", "Si", "Si", "Si", "Si", "Si", "Si", "Si", "Si", "Si", "Si", "Si", "Si", "Si", "Si", "Si", "Si", "Si", "Si", "Si", "Si", "Si", "Si", "Si", "Si", "Si", "Si", "Si", "Si", "Si", "Si", "Si", "Si", "Si", "Si", "Si", "Si", "Si", "Si", "Si", "Si", "Si", "Si", "Si", "Si", "Si", "Si", "Si", "Si", "Si", "Ti", "Si", "Si", "Si", "Si", "Si", "Si", "Si", "Si", "Si", "Si", "Si", "Ti", "Ti", "Ti", "Ti", "Ti", "Ti", "Ti", "Ti", "Ti", "Ti", "Ti", "Ti", "N", "N", "N", "N", "N", "N", "N", "N", "N", "N", "N", "N", "Ti", "Ti", "Ti", "Ti", "Ti", "Ti", "Ti", "Ti", "Ti", "Ti", "Ti", "Ti", "Al", "Al", "Al", "Al", "Al", "Al", "Al", "Al", "Al", "Al", "Al", "Al", "Ti", "Ti", "Ti", "Ti", "Ti", "Ti", "Ti", "Ti", "Ti", "Ti", "Ti", "Ti", "N", "N", "N", "N", "N", "N", "N", "N", "N", "N", "N", "N", "Ti", "Ti", "Ti", "Ti", "Ti", "Ti", "Ti", "Ti", "Ti", "Ti", "Ti", "Ti", "Al", "Al", "Al", "Al", "Al", "Al", "Al", "Al", "Al", "Al", "Al", "Al", "Ti", "Ti", "Ti", "Ti", "Ti", "Ti", "Ti", "Ti", "Ti", "Ti", "Ti", "Ti", "N", "N", "N", "N", "N", "N", "N", "N", "N", "N", "N", "N", "Ti", "Ti", "Ti", "Ti", "Ti", "Ti", "Ti", "Ti", "Ti", "Ti", "Ti", "Ti", "Al", "Al", "Al", "Al", "Al", "Al", "Al", "Al", "Al", "Al", "Al", "Al"], "cartesian_positions_angstrom": [[-5.361, -0.252, -15.18], [-7.267, 1.989, -15.159], [-6.32, -3.037, -15.158], [-2.472, 8.074, -15.152], [-7.283, -5.779, -15.149], [-8.243, -0.814, -15.136], [-3.418, -2.489, -15.139], [-4.408, 2.536, -15.139], [-2.47, 0.305, -15.15], [-6.304, 4.741, -15.133], [-3.422, 5.295, -15.116], [-1.508, 3.08, -15.126], [-8.563, 0.869, -14.004], [-0.9, -0.233, -13.999], [-3.75, -0.84, -13.998], [-4.7, -3.589, -13.976], [-3.722, 6.971, -13.988], [-6.641, -1.377, -13.985], [-5.689, 1.43, -13.982], [-7.586, 3.664, -13.955], [-2.802, 1.959, -13.975], [-7.633, -4.128, -13.96], [-4.713, 4.201, -13.938], [-1.819, 4.747, -13.938], [-8.899, 2.569, -12.909], [-4.11, 0.79, -12.851], [-5.03, -1.946, -12.823], [-6.958, 0.306, -12.826], [-3.119, 3.597, -12.792], [-6.026, -4.64, -12.792], [-4.963, 5.898, -12.735], [-2.094, 6.396, -12.733], [-2.133, -1.375, -12.728], [-7.918, -2.482, -12.682], [-5.978, 3.121, -12.649], [-1.23, 1.407, -12.662], [-7.768, 1.75, -10.853], [-4.041, 2.178, -10.83], [-5.47, -0.377, -10.807], [-6.418, 5.228, -10.794], [-6.256, -2.895, -10.721], [-3.403, 6.977, -10.656], [-1.685, 3.288, -10.698], [-2.366, 9.134, -10.633], [-2.818, 0.109, -10.681], [-7.433, -4.978, -10.564], [-7.969, -0.674, -10.65], [-4.029, 4.576, -10.075], [-3.867, -2.281, -10.059], [-6.122, 3.053, -10.018], [-3.803, 0.028, -8.441], [-0.028, 0.072, -8.411], [-5.827, -3.307, -8.37], [-3.813, 6.728, -8.3], [-1.883, 3.34, -8.31], [-7.772, -0.033, -8.35], [-5.768, 3.315, -7.811], [-5.768, 0.99, -7.481], [-1.936, 1.112, -7.479], [-7.753, 4.491, -7.45], [-3.865, -2.184, -7.474], [-1.921, 7.846, -7.474], [-3.779, 4.492, -7.43], [-7.693, -2.19, -7.439], [-7.693, -2.221, -5.104], [-1.923, 7.773, -5.104], [-5.77, 1.11, -5.104], [-7.693, 4.442, -5.104], [-1.923, 1.11, -5.104], [-3.846, 4.442, -5.104], [-3.846, -2.221, -5.104], [-5.77, -1.11, -4.318], [-7.693, 2.221, -4.318], [-3.846, 2.221, -4.318], [-5.77, 5.552, -4.318], [-7.693, -4.442, -4.318], [-1.923, 5.552, -4.318], [-1.923, -1.11, -4.318], [-5.77, -1.11, -1.963], [-7.693, 2.221, -1.963], [-3.846, 2.221, -1.963], [-5.77, 5.552, -1.963], [-7.693, -4.442, -1.963], [-1.923, 5.552, -1.963], [-1.923, -1.11, -1.963], [-3.846, 0.0, -1.178], [-5.77, 3.331, -1.178], [-1.923, 3.331, -1.178], [-3.846, 6.662, -1.178], [-5.77, -3.331, -1.178], [-7.693, 0.0, -1.178], [-1.923, 9.993, -1.178], [-3.846, 0.0, 1.178], [-5.77, 3.331, 1.178], [-1.923, 3.331, 1.178], [-3.846, 6.662, 1.178], [-5.77, -3.331, 1.178], [-7.693, 0.0, 1.178], [-1.923, 9.993, 1.178], [-1.923, 1.11, 1.963], [-3.846, 4.442, 1.963], [-7.693, -2.221, 1.963], [-1.923, 7.773, 1.963], [-3.846, -2.221, 1.963], [-5.77, 1.11, 1.963], [-7.693, 4.442, 1.963], [-1.923, 1.11, 4.318], [-3.846, 4.442, 4.318], [-7.693, -2.221, 4.318], [-1.923, 7.773, 4.318], [-3.846, -2.221, 4.318], [-5.77, 1.11, 4.318], [-7.693, 4.442, 4.318], [-7.693, -4.442, 5.104], [-1.923, 5.552, 5.104], [-5.77, -1.11, 5.104], [-7.693, 2.221, 5.104], [-1.923, -1.11, 5.104], [-3.846, 2.221, 5.104], [-5.77, 5.552, 5.104], [-1.962, 5.567, 7.422], [-3.844, 2.216, 7.432], [-7.702, -4.423, 7.431], [-5.766, -1.047, 7.481], [-5.81, 5.532, 7.482], [-1.9, -1.138, 7.482], [-7.709, 2.22, 7.496], [-5.81, -3.28, 8.215], [-0.046, 0.063, 8.331], [-1.933, 3.352, 8.209], [-3.781, 0.016, 8.282], [-3.888, 6.625, 8.317], [-7.746, -0.058, 8.332], [-5.716, 3.318, 8.339], [-7.728, 2.19, 10.079], [-6.042, -3.024, 10.526], [0.054, 0.808, 10.622], [-8.499, -0.358, 10.633], [-3.281, 0.316, 10.569], [-1.962, 3.393, 10.544], [-3.844, 5.876, 10.571], [-5.942, 0.348, 10.631], [-5.138, 2.797, 10.627], [-3.703, -2.204, 10.515], [-7.057, 4.631, 10.631], [-2.511, 8.212, 10.635], [-1.647, 1.652, 12.494], [-3.602, 3.912, 12.521], [-5.452, -1.6, 12.555], [-5.545, 6.112, 12.541], [-4.538, 1.139, 12.67], [-7.415, 0.592, 12.714], [-8.355, -2.184, 12.53], [-2.563, -1.13, 12.577], [-9.306, 2.769, 12.719], [-6.464, -4.453, 12.649], [-6.472, 3.32, 12.726], [-2.579, 6.673, 12.683], [-3.233, 2.247, 13.77], [-4.188, -0.538, 13.807], [-8.066, -3.875, 13.758], [-1.314, 0.013, 13.799], [-5.173, -3.314, 13.796], [-7.074, -1.101, 13.794], [-5.168, 4.461, 13.796], [-2.271, 4.989, 13.78], [-6.116, 1.67, 13.892], [-4.203, 7.213, 13.798], [-8.054, 3.906, 13.888], [-9.014, 1.112, 13.898], [-1.951, 3.337, 14.92], [-2.905, 0.565, 14.963], [-5.794, -0.008, 15.017], [-4.819, 2.797, 15.006], [-6.764, -2.758, 14.959], [-3.874, -2.213, 14.965], [-7.742, -5.528, 14.996], [-3.876, 5.552, 14.969], [-8.678, -0.571, 15.014], [-6.753, 5.026, 15.011], [-2.929, 8.336, 15.026], [-7.721, 2.23, 15.066], [-7.399, 0.547, 17.259], [-6.441, -4.428, 17.239], [-9.34, 2.794, 17.257], [-2.595, 6.665, 17.244], [-3.538, 3.901, 17.232], [-8.362, -2.233, 17.234], [-1.645, 1.684, 17.232], [-2.611, -1.095, 17.239], [-5.465, 6.129, 17.237], [-6.423, 3.352, 17.256], [-4.509, 1.117, 17.241], [-5.481, -1.678, 17.237], [-8.686, -0.55, 19.496], [-7.725, -5.542, 19.498], [-2.917, 8.334, 19.495], [-3.877, 5.558, 19.498], [-4.836, 2.784, 19.496], [-1.954, 3.338, 19.495], [-2.913, 0.563, 19.498], [-3.876, -2.213, 19.496], [-6.762, 5.008, 19.494], [-7.723, 2.229, 19.497], [-5.797, 0.006, 19.496], [-6.762, -2.768, 19.499], [-9.004, 1.117, 20.676], [-8.043, -3.878, 20.678], [-1.31, 0.007, 20.677], [-4.196, 7.224, 20.677], [-5.158, 4.448, 20.676], [-2.272, 5.003, 20.677], [-3.233, 2.228, 20.678], [-4.194, -0.548, 20.678], [-5.157, -3.323, 20.677], [-8.042, 3.894, 20.675], [-6.118, 1.673, 20.675], [-7.08, -1.103, 20.676], [-7.398, 0.562, 21.854], [-6.438, -4.434, 21.856], [-9.324, 2.783, 21.855], [-2.592, 6.669, 21.857], [-3.552, 3.893, 21.857], [-8.362, -2.213, 21.856], [-1.629, 1.673, 21.857], [-2.591, -1.104, 21.855], [-5.476, 6.114, 21.856], [-6.438, 3.339, 21.854], [-4.514, 1.118, 21.856], [-5.476, -1.658, 21.856], [-8.684, -0.547, 24.106], [-7.723, -5.544, 24.107], [-2.915, 8.336, 24.107], [-3.877, 5.56, 24.108], [-4.839, 2.784, 24.107], [-1.954, 3.339, 24.107], [-2.915, 0.563, 24.106], [-3.877, -2.213, 24.106], [-6.761, 5.004, 24.107], [-7.723, 2.228, 24.105], [-5.8, 0.008, 24.106], [-6.762, -2.769, 24.107], [-7.4, 0.562, 26.356], [-6.439, -4.435, 26.358], [-9.323, 2.783, 26.356], [-2.593, 6.669, 26.357], [-3.554, 3.892, 26.36], [-8.362, -2.215, 26.358], [-1.632, 1.673, 26.358], [-2.593, -1.104, 26.358], [-5.478, 6.114, 26.358], [-6.44, 3.337, 26.358], [-4.515, 1.117, 26.357], [-5.478, -1.659, 26.356], [-9.005, 1.118, 27.536], [-8.044, -3.879, 27.538], [-1.313, 0.007, 27.535], [-4.197, 7.225, 27.536], [-5.159, 4.449, 27.536], [-2.274, 5.004, 27.538], [-3.236, 2.228, 27.538], [-4.198, -0.547, 27.536], [-5.16, -3.324, 27.537], [-8.042, 3.894, 27.538], [-6.121, 1.672, 27.537], [-7.082, -1.103, 27.536], [-8.687, -0.545, 28.714], [-7.726, -5.545, 28.715], [-2.917, 8.338, 28.714], [-3.881, 5.562, 28.717], [-4.843, 2.784, 28.717], [-1.957, 3.339, 28.721], [-2.918, 0.564, 28.718], [-3.88, -2.212, 28.717], [-6.763, 5.005, 28.718], [-7.726, 2.228, 28.718], [-5.803, 0.008, 28.716], [-6.764, -2.766, 28.717], [-7.402, 0.564, 30.977], [-6.446, -4.434, 30.968], [-9.324, 2.772, 30.975], [-2.596, 6.679, 30.968], [-3.565, 3.893, 30.968], [-8.368, -2.2, 30.969], [-1.63, 1.663, 30.969], [-2.59, -1.108, 30.971], [-5.481, 6.124, 30.969], [-6.446, 3.33, 30.975], [-4.523, 1.117, 30.974], [-5.479, -1.645, 30.972]]}}], "notes_on_the_results": {"notes": ["a negative interface energy may mean that the two crystals gain by reacting, or may come from where a free chemical potential was put in its range. The barrier is that of the arrangements found, and another search could give a different one", "the search could add or remove atoms at the chemical potentials given, as if from a reservoir, and the interface energy includes what that gained; had the two crystals been their only source, with pure elements left over, the same cells would give 1.61 J/m², or less if those elements reacted in turn"]}, "run_times": ["structure search with the learned potential PET-MAD, 2 runs (167 to 290 atoms): 1,131 to 1,368 s each on 16 vCPUs (AMD EPYC).", "r²SCAN relaxation in our DFT code (167 atoms): 127 s on 16 vCPUs (AMD EPYC).", "r²SCAN single point in our DFT code (167 atoms): 1,029 s on 16 vCPUs (AMD EPYC).", "r²SCAN relaxation in our DFT code (290 atoms): 804 s on 60 vCPUs (Intel Xeon).", "r²SCAN single point in our DFT code (290 atoms): 295 s on 60 vCPUs (AMD EPYC)."]}